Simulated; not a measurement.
{"formula": "Ba3Cr2MoO9", "space_group": "P6_3/mmc", "property": "surface energy and band edges", "of": {"face": "(1 0 -1 2)", "termination": "half a plane of Ba, with BaO2 at 0.12 Å beneath it as cut"}, "method": {"name": "r²SCAN+U (U = 1 eV on Cr and 2.7 eV on Mo) on a slab, with HSE06 for the band edges that are marked so", "program": "dft", "known_error": "Magnets with a gap are untested, and on ten faces of other crystals ionisation energies were on average 0.8 eV too low in r²SCAN and 0.4 eV off in HSE06, and up to 1.7 and 1.1 too low. No slab in those tests had a U."}, "notes": ["The slab was started in the crystal's magnetic order, and no other was tried at the face.", "The band edges are the crystal's own, and leave out the face's states in the gap.", "The moments are sizes, for each element's outermost atoms, however deep those lie. Each is within a sphere whose radius is about 0.4 of its atom's shortest bond, so a change in that bond at the face changes the value by that alone.", "The cut leaves half of one plane on each side, and a face that ends in a whole plane can have very different values.", "The cut breaks 32.8 Ba–O (2.76 to 3.03 Å) and 6.1 Cr–O (2.05 Å) bonds per nm², for the two new faces together.", "With a U, the d or f electrons at a face may have several states, and no other was sought.", "The slab is bare and stoichiometric. A learned potential (PET-OMat) chose its cut and starting positions, from which r²SCAN+U relaxed it, with its middle held. A reconstruction may have been missed.", "The remaining notes are on the crystal's structure and ground state.", "In our tests on oxides, the gap in r²SCAN with a U missed measured ones by 0.5 eV on average, and was about as often too wide as too narrow.", "r²SCAN+U can choose the wrong magnetic order, or give one to a crystal that really has none."], "structure": {"cell": {"a": 5.702, "c": 13.992}, "sites": [["Ba", "2b", 0, 0, 0.25], ["Ba", "4f", "1/3", "2/3", 0.1007], ["Cr", "4f", "1/3", "2/3", 0.6597], ["Mo", "2a", 0, 0, 0], ["O", "6h", 0.5162, 0.0324, 0.25], ["O", "12k", 0.1608, 0.3216, 0.5783]], "relaxed_in": "r²SCAN+U (U = 1 eV on Cr and 2.7 eV on Mo)", "starting_structure": "a calculated one from the Materials Project", "slab": {"atoms": 180, "thickness_A": 24.2, "surface_cell": {"a": 5.7, "b": 17.13, "gamma": 90.0}}}, "values": {"surface_energy_J_per_m2": 1.28, "ionisation_energy_eV": 3.38, "electron_affinity_eV": 1.83, "ionisation_energy_hse06_eV": 4.14, "electron_affinity_hse06_eV": 1.66, "gap_at_face_eV": 1.14, "filled_surface_states_above_valence_top_eV": 0.25, "empty_surface_states_below_conduction_bottom_eV": 0.17, "tensile_surface_stress_averaged_over_directions_N_per_m": 0.3, "outer_atoms_move_out_from_slab_middle_A": {"Ba": -0.06}, "moment_within_spheres_of_topmost_atoms_μB": {"Cr": 2.16}, "their_moment_within_spheres_in_the_crystal_μB": {"Cr": 2.3}}, "ground_state": {"method": "r²SCAN+U", "program": "dft", "energy_above_hull_meV_per_atom": 0, "magnetic_order": "antiferromagnetic"}, "notes_on_the_results": {"notes": ["Another cut of this face gives 1.24 J/m²."]}, "run_times": {"this_property": ["The learned potential PET-OMat, first guess at the structure, which DFT may not use (60 atoms): 8 s on 4 vCPUs (Intel Xeon).", "The learned potential PET-OMat, screening and relaxations of candidate slabs, 6 runs: from 7 s (at most 96 atoms) to 10 min (at most 200 atoms, 8 faces) on 16 vCPUs, summing to 16 min.", "r²SCAN+U relaxation in a fixed cell, 8 runs (spin-polarised, cell with vacuum): from 4.5 min (120 atoms, 3 k-points, 8 steps) to 6.3 min (180 atoms, 6 k-points, 5 steps) on 16 vCPUs (Intel Xeon), summing to 41 min.", "r²SCAN+U single point, 15 runs (spin-polarised): from 24 s (60 atoms, 24 k-points) to 13 min (180 atoms, 8 k-points, cell with vacuum) on 16 vCPUs (Intel Xeon), summing to 63 min.", "r²SCAN+U single point with band energies, 5 runs (spin-polarised): from 44 s (60 atoms, 18 k-points, bands at 1 k-point) to 34 min (180 atoms, 8 k-points, bands at 18 k-points, cell with vacuum) on 16 vCPUs, summing to 76 min.", "HSE06 single point with band energies (60 atoms, 8 k-points, bands at 4 k-points, spin-polarised): 2.5 min on 32 vCPUs (Intel Xeon).", "HSE06 single point, 4 runs (120 atoms, spin-polarised, cell with vacuum): from 7.8 min (2 k-points) to 21 min (3 k-points) on 16 vCPUs (Intel Xeon), summing to 55 min.", "Together these used 68 vCPU-hours.", "These runs were for 4 cuts of its faces together."]}}